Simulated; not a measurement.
{"formula": "Sc4Ir2Zn", "space_group": "R-3m", "property": "Bader charges", "method": {"name": "r²SCAN, with Bader's analysis of the density", "program": "our DFT code", "known_error": "In our tests on over 100 crystals, our DFT code's and VASP's mean charges of an element differed by 0.01 e in the median, and by about 0.3 e at most, in perchlorates, where our DFT code's match a calculation with all the electrons."}, "notes": ["A Bader charge is not an oxidation state: in a salt it's usually smaller, and in an alloy it also counts how the atoms share the space.", "Our own script averages the atoms' charges, and gives any maximum of the density on a bond between two like atoms of a non-metal or metalloid to those atoms.", "Electrons between the atoms, as in an electride, count as an atom's unless the density has a maximum there.", "The values leave out spin–orbit coupling."], "structure": {"cell": {"a": 4.582, "c": 21.922}, "sites": [["Sc", "6c", 0, 0, 0.1296], ["Sc", "6c", 0, 0, 0.381], ["Ir", "6c", 0, 0, 0.2532], ["Zn", "3a", 0, 0, 0]], "relaxed_in": "r²SCAN", "starting_structure": "a calculated one from the Alexandria database"}, "values": {"mean_charges_e": {"Sc": 1.52, "Ir": -2.7, "Zn": -0.68}, "mean_basin_volumes_Å3": {"Sc": 11.5, "Ir": 34.3, "Zn": 18.2}}, "ground_state": {"method": "r²SCAN", "program": "our DFT code", "energy_above_hull_meV_per_atom": 15, "magnetic_order": "none"}, "run_times": {"this_property": ["Our DFT code, r²SCAN single point with Bader charges (7 atoms, 864 k-points): 17 s on 4 vCPUs (AMD EPYC)."]}}